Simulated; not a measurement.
{"fragment": "SiH3SiHSiH3", "formula": "Si3H7", "covered_by": "F*, 8 in the cell, or 5.1 a nm²", "face": "PtSi(011)", "about": "Part of a network of reactions for the thermal atomic layer deposition of PtSi on itself. The slab was cut from the crystal at rev-vdW-DF2's lattice (a = 5.657, b = 3.626, c = 5.967 Å), and is 8.2 Å thick, with its lowest 50% of atoms held and Si outermost. In rev-vdW-DF2 it had the lowest surface energy of 37 endings of 9 low-index faces that aren't polar, each in its smallest cell, at chemical potentials midway between those of the film's equilibria with its two neighbouring solids. In rev-vdW-DF2's tests of this slab with Cl, CO and an adatom, a finer k-mesh than the energies' moved an energy of adsorption by up to 0.02 eV (1.4%), and more held layers by 0.11 eV (9.7%), where the percentages are of those energies' mean size.", "method": "Plane-wave PAW DFT in our DFT code. rev-vdW-DF2 made the structures and vibrations, from starts that learned potentials proposed, and r²SCAN+rVV10, optB88-vdW and RPBE are single points on those structures. optB88-vdW is close kin to rev-vdW-DF2, so their agreement shows little. RPBE has no dispersion, so it binds large fragments too weakly, to the slab and to each other. A star marks what is adsorbed. Energies are electronic, with no zero-point energy unless they say so. PET-MAD ran with D3 dispersion. The slab is Pt48Si48, with its lowest 48 atoms held, in a cell of 1.58 nm² by 25 Å, with a dipole correction. Its k-mesh is 2×2 shifted for structures and 2×2 shifted for energies, which are extrapolated from a Gaussian smearing of 0.2 eV. Each energy had a search for lower electronic states. rev-vdW-DF2's also tested for a magnet, and the other methods have spin only where it found one. In a bond or a structure the slab's atoms are marked (s) and the layer's (l), and z is from the slab's highest atom under the layer alone. Atoms count as bonded within 1.22 times the sum of their covalent radii plus 0.1 Å, and hollows of different stacking aren't told apart. Wavenumbers are with the slab held still, so by the reduced mass the stretch of a bond to one of its atoms is too low, by up to about half where that atom is much the lighter. The layer is held still too, so the stretch of a heavy atom's bond to one of its light atoms can be several times too low. The layer's copies are spectators, and whatever the equation names is added to them. Every structure has that same count, which stay whole on the slab but are arranged anew, and its energy is taken against the layer alone, as its own search arranged it, which needn't be the lowest way. What is added can squeeze the spectators into the rest of a small cell, which can cost more than on a wide face at this coverage. Only a metal atom that is added, bare or in a complex, may bond to spectators, and not if one of its ligands is their like. Any other bond to one counts as another species, and so as another step. Whether such a layer would form, or last at a process's temperature, isn't tested here.", "the_layer_alone_in_rev-vdW-DF2": {"copies_by_their_bonds": {"F to 1 Si": 8}}, "known_errors": ["Against 9 binding energies of H, O and small molecules on Ru, Rh and Ir, derived from measurements, the mean absolute error was 0.33 eV (29% of the mean size) in rev-vdW-DF2, 0.49 (43%) in r²SCAN+rVV10, 0.33 (29%) in optB88-vdW and 0.29 (25%) in RPBE. In rev-vdW-DF2, all of them were too strong. RPBE's error is mostly that of NH₃ and two alkanes, which it binds too weakly or not at all. In rev-vdW-DF2, 7 differences between them of over 0.2 eV (0.61 on average) were 25% off, and 100% had the right sign. So rev-vdW-DF2 missed our pass mark (0.2 eV and 25%, with differences under 50% off and 85% right in sign). Trends between faces are barely tested. No measured case had a halogen, a precursor or a large ligand, or was on Mo or a compound.", "That check is of clean faces. Among spectators only two values were checked, water's binding among O on Ru and CO's barrier to burning among O on Rh (with 0.44 of a layer, against the measured 0.5), and the mean absolute error was 0.18 eV (20% of the mean size) in rev-vdW-DF2, 0.33 (37%) in r²SCAN+rVV10, 0.18 (21%) in optB88-vdW and 0.27 (30%) in RPBE. These are too few for a pass.", "A lower arrangement may exist. A fragment that is no step's reactant has seldom had such a start.", "Of 161 random states and tops on covered faces, a search twice as long from another seed found one lower by over 0.1 eV for 29 (18%), by 1.12 eV at most, and only a higher one for 25. It found one for 1 of the 2 that had none.", "In 14 random cases with no spin in the narrower cells, VASP's r²SCAN+rVV10 gave the saddles' heights over their two ends within 0.008 eV of this program's on average (1.0% of their mean size), and 0.04 eV at worst."], "search": "The learned potential PET-MAD relaxed 64 starts, and then 32 changes to the lowest. Some were set aside, as one of the slab's atoms left its site (32 starts); it bonded to a spectator (15 starts); a spectator rose out of contact with the slab (3 starts). Another learned potential relaxed the lowest again. DFT relaxed 4 of the proposed structures.", "reaction": "3 SiH4(g) → SiH3SiHSiH3* + 2.5 H2(g)", "its_energy_eV": {"covered": {"rev-vdW-DF2": -0.42, "r²SCAN+rVV10": -0.5, "optB88-vdW": -0.48, "RPBE": 0.93, "range": "1.43 eV, 245% of their mean size (0.08 eV without RPBE)", "signs": "differ, but only by RPBE's"}, "clean": {"rev-vdW-DF2": -1.16, "r²SCAN+rVV10": -1.28, "optB88-vdW": -1.18, "RPBE": -0.35}}, "rise_from_the_clean_face_eV": {"rev-vdW-DF2": 0.73, "r²SCAN+rVV10": 0.78, "optB88-vdW": 0.71, "RPBE": 1.28, "range": "0.57 eV, 65% of their mean size (0.07 eV without RPBE)", "signs": "agree"}, "in_rev-vdW-DF2": {"bonded": "Si to 1 Pt", "bonded_on_the_clean_face": "Si to 1 Si", "bonds_to_the_slab_Å": {"Si5–Pt(s)": [2.51]}, "own_bonds_Å": {"Si1–H2": 1.5, "Si1–H3": 1.49, "Si1–H4": 1.49, "Si1–Si5": 2.37, "Si5–H6": 1.5, "Si5–Si7": 2.36, "Si7–H8": 1.49, "Si7–H9": 1.5, "Si7–H10": 1.49}, "bader_charge_e": 0.38, "bader_charges_e": {"Si1": 1.98, "Si5": 0.82, "Si7": 1.99}, "work_function_eV": {"the_layer_alone": 6.17, "with_it": 5.93}, "wavenumbers_cm-1": "66 79 99 104 107 148 189 204 247 391 434 470 499 501 538 684 734 830 845 902 905 916 922 2068 2092 2120 2148 2151 2170 2189", "to_the_nearest_spectators_Å": ["Si1–F(l) 2.99", "Si5–F(l) 3.09", "Si5–F(l) 3.23"], "structure_Å": "Si1 0.00 0.00 2.73; H2 -1.02 -0.44 1.72; H3 0.71 -1.21 3.23; H4 -0.70 0.67 3.86; Si5 1.64 1.48 1.87; H6 2.87 0.97 2.57; Si7 1.41 3.64 2.78; H8 2.18 3.65 4.06; H9 1.97 4.69 1.86; H10 -0.02 3.96 3.06; Pt(s) 2.22 1.42 -0.57; F(l) -1.70 2.17 1.56; F(l) 4.37 2.91 1.67; F(l) 3.39 -1.21 1.51"}, "run_times": ["a search for a fragment's layers with the learned potential PET-MAD (120 atoms): 4,439 s on 16 vCPUs (AMD EPYC).", "anneals by molecular dynamics, and relaxations with a learned potential, and not DFT (104 atoms): 102 s on one shared H100.", "relaxations with a learned potential, and not DFT, 2 runs (104 to 114 atoms): 1 s each on one shared H100.", "rev-vdW-DF2 relaxation of a slab in our DFT code, 7 runs (104 to 114 atoms): 92 to 193 s each on 16 vCPUs (AMD EPYC, Intel Xeon).", "rev-vdW-DF2 single point on a slab in our DFT code, with a search for lower electronic states, 4 runs (104 to 114 atoms): 52 to 486 s each on 16 vCPUs (AMD EPYC, Intel Xeon).", "a search for a fragment's poses with the learned potential PET-MAD (106 atoms): 419 s on 16 vCPUs (AMD EPYC).", "a search for a fragment's poses among spectators with the learned potential PET-MAD (114 atoms): 529 s on 16 vCPUs (AMD EPYC).", "r²SCAN+rVV10 single point on a slab in our DFT code, with a search for lower electronic states, 2 runs (104 to 114 atoms): 228 to 354 s each on 16 vCPUs (AMD EPYC, Intel Xeon).", "optB88-vdW single point on a slab in our DFT code, with a search for lower electronic states, 2 runs (104 to 114 atoms): 65 to 74 s each on 16 vCPUs (AMD EPYC, Intel Xeon).", "RPBE single point on a slab in our DFT code, with a search for lower electronic states, 2 runs (104 to 114 atoms): 36 to 72 s each on 16 vCPUs (AMD EPYC, Intel Xeon).", "rev-vdW-DF2 force constants of an adsorbate by finite differences in our DFT code, 2 runs (114 atoms): 1,378 to 1,594 s each on 16 vCPUs (Intel Xeon)."]}